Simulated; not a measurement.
{"formula": "ScCuSi", "space_group": "P-62m", "property": "surface energy and work function", "of": {"face": "(1 1 -2 1)", "terminations": ["CuSi, with Sc at 0.36 Å beneath it as cut", "2 Si, with 2 Sc at 0.17 Å beneath it as cut"]}, "method": {"name": "r²SCAN on a slab", "program": "dft", "known_error": "In our r²SCAN tests, work functions were 0.2 eV too low on average and up to 0.7 (37 faces of 16 crystals), and five elements' mean surface energies within 21% of measurement; compounds' are untested."}, "notes": ["The surface stress is rough: in our test on one face of a metal, it went from 0.8 to 1.9 N/m with the mesh and the thickness.", "The cut breaks 16.1 Sc–Cu (2.87 to 3.09 Å), 12.5 Sc–Si (2.73 to 2.75 Å), 8.9 Cu–Si (2.47 to 2.50 Å), 7.1 Sc–Sc (3.28 Å) and 3.6 Cu–Cu (2.67 Å) bonds per nm², for the two new faces together.", "The slab's two sides differ, so its energy and stress are their means, and any pair of numbers is in the order of the terminations.", "The slab is bare and stoichiometric. A learned potential (PET-OMat) chose its cut and starting positions, from which r²SCAN relaxed it, with its middle held. A reconstruction may have been missed, and no other thickness was tried."], "values": {"mean_surface_energy_J_per_m2": 1.61, "work_function_eV": [3.88, 4.27], "mean_tensile_surface_stress_averaged_over_directions_N_per_m": 0.9, "outer_atoms_move_out_from_slab_middle_A": [{"Cu": -0.28, "Si": -0.14}, {"Si": 0.06}]}, "structure": {"cell": {"a": 6.382, "c": 3.935}, "sites": [["Sc", "3f", 0.431, 0, 0], ["Cu", "3g", 0.758, 0, 0.5], ["Si", "1a", 0, 0, 0], ["Si", "2d", "1/3", "2/3", 0.5]], "relaxed_in": "r²SCAN", "starting_structure": "a calculated one from the Materials Project", "slab": {"atoms": 45, "thickness_A": 12.4, "surface_cell": {"a": 7.5, "b": 7.5, "gamma": 95.0}}}, "ground_state": {"method": "r²SCAN", "program": "dft", "energy_above_hull_meV_per_atom": 0, "magnetic_order": "none"}, "run_times": {"this_property": ["The learned potential PET-OMat, first guess at the structure, which DFT may not use (9 atoms): 11 s on 4 vCPUs (AMD EPYC).", "The learned potential PET-OMat, screening and relaxations of candidate slabs, 3 runs (at most 112 atoms): from 29 s (1 face) to 3.5 min (11 faces) on 16 vCPUs (AMD EPYC), summing to 5.3 min.", "r²SCAN relaxation in a fixed cell, 5 runs (cell with vacuum): from 29 s (27 atoms, 36 k-points, 5 steps) to 1.9 min (54 atoms, 30 k-points, 5 steps) on 16 vCPUs (AMD EPYC), summing to 6.0 min.", "r²SCAN single point, 6 runs: from 27 s (27 atoms, 81 k-points, cell with vacuum) to 1.9 min (54 atoms, 63 k-points, cell with vacuum) on 16 vCPUs (AMD EPYC), summing to 7.2 min.", "r²SCAN single point, 3 runs (9 atoms): from 26 s (1,377 k-points) to 2.1 min (1,728 k-points) on 4 vCPUs (AMD EPYC), summing to 4.1 min.", "Together these used 5.2 vCPU-hours.", "These runs were for 5 cuts of its faces together."]}}